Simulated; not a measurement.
{"formula": "La2Ru3Ir", "space_group": "R-3m", "property": "relaxed structure and formation energy", "method": {"name": "r²SCAN", "program": "dft", "known_error": "On alloys and other crystals with few anions or none in our tests, it missed measured formation enthalpies by 0.05 eV per atom and volumes by 1.5% on average. Its competing phases and elements may have used any of our builds. Put on one zero, their energies agreed within 0.13 meV per atom in nine of ten, but about one magnetic run in fifty ended in another state."}, "notes": ["A learned potential took the relaxation's first steps, and DFT finished it. No distortion of lower symmetry was looked for, except any that an order of spins or orbitals brings, so the crystal may be unstable against one.", "The values with spin–orbit coupling rest on a further run, with no atom moved. All the others leave it out.", "The hull is built from a list of measured and predicted phases of these elements, in the same method. Most of those were relaxed by a learned potential and then loosely by DFT, which in a few left the potential's cell as it was.", "In our tests the cohesive energies of 22 transition metals missed by 0.4 eV per atom on average, and a compound carries its elements' errors in proportion.", "The states at the Fermi level are averaged over about 0.1 eV.", "The formation energy is relative to double hcp La, hcp Ru and fcc Ir.", "Our list of phases has no other structure of this formula, so none was compared."], "values": {"formation_energy_eV_per_atom": -0.293, "energy_above_hull_meV_per_atom": 57, "cohesive_energy_eV_per_atom": 5.94, "band_gap_eV": 0.0, "states_at_fermi_level_per_eV_per_atom": 0.96, "unenhanced_sommerfeld_coefficient_mJ_per_K2_per_mol_of_atoms": 2.27, "density_g_per_cm3": 11.32, "volume_Å3_per_atom": 18.91, "magnetic_order": "none", "formation_energy_with_spin_orbit_eV_per_atom": -0.295, "band_gap_with_spin_orbit_eV": 0.0, "states_at_fermi_level_with_spin_orbit_per_eV_per_atom": 0.96, "dimensions_of_bonding": 3, "is_polar": false, "nearest_neighbours_Å": {"Ru–Ru": 2.66, "Ru–Ir": 2.77, "La–Ir": 3.14}, "neighbours": {"La": "3 Ir at 3.14 Å, 9 Ru (6 at 3.16 and 3 at 3.29 Å) and 4 La (3 at 3.31 and 1 at 3.40 Å)", "Ru": "4 Ru at 2.66 Å, 2 Ir at 2.77 Å and 6 La (4 at 3.16 and 2 at 3.29 Å) [icosahedron]", "Ir": "6 Ru at 2.77 Å and 6 La at 3.14 Å [icosahedron]"}, "lowest_mixture_of_other_formulas": [{"formula": "La5Ir3", "space_group": "P4/ncc", "share_of_atoms": 0.444, "formation_energy_eV_per_atom": -0.729, "structure_is_from": "the Materials Project"}, {"formula": "Ru", "share_of_atoms": 0.444}, {"formula": "LaRu", "space_group": "P6_3/mmc", "share_of_atoms": 0.111, "formation_energy_eV_per_atom": -0.244, "structure_is_from": "OQMD"}], "energy_above_that_mixture_meV_per_atom": 57}, "structure": {"cell": {"a": 5.33, "c": 13.833}, "sites": [["La", "6c", 0, 0, 0.3769], ["Ru", "9d", 0.5, 0, 0.5], ["Ir", "3a", 0, 0, 0]], "relaxed_in": "r²SCAN", "before_relaxation": {"source": "a calculated one from the Alexandria database", "space_group": "R-3m", "cell": {"a": 5.373, "c": 13.808}, "sites": [["La", "6c", 0, 0, 0.3766], ["Ru", "9d", 0.5, 0, 0.5], ["Ir", "3a", 0, 0, 0]]}}, "notes_on_the_results": {"notes": ["No lower state came from starting with parallel or opposed spins."]}, "run_times": {"relaxation_and_ground_state": ["The learned potential PET-MAD, first guess at the structure, which DFT may not use (6 atoms): 11 s on 4 vCPUs (AMD EPYC).", "r²SCAN single point, 16 runs: from 7 s (6 atoms, 432 k-points, light settings) to 42 s (6 atoms, 7×7×7 k-mesh, spin-polarised, light settings) on 4 vCPUs (AMD EPYC), summing to 5.2 min.", "r²SCAN single point, 3 runs (12 atoms, spin-polarised, light settings): from 25 s to 37 s (both of those: 216 k-points) on 16 vCPUs (AMD EPYC), summing to 95 s.", "r²SCAN relaxation (6 atoms, 7×7×7 k-mesh, 5 steps): 12 s on 4 vCPUs (AMD EPYC).", "r²SCAN single point with band energies (6 atoms, 432 k-points, bands at 209 k-points): 21 s on 4 vCPUs (AMD EPYC).", "r²SCAN single point with density of states (6 atoms, 196 k-points, 1,568-point k-mesh for the density of states): 14 s on 4 vCPUs (AMD EPYC).", "r²SCAN+SOC single point with density of states (6 atoms, 196 k-points, 1,568-point k-mesh for the density of states): 18 s on 16 vCPUs (AMD EPYC).", "Together these used 55 vCPU-minutes."]}}